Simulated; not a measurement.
{"formula": "PaTl3Po4", "space_group": "Cmmm", "property": "relaxed structure and formation energy", "method": {"name": "r²SCAN+rVV10", "program": "dft", "known_error": "On compounds of Pa to Cm in our tests, with or without rVV10, it missed over 50 measured formation enthalpies by 0.07 to 0.08 eV per atom and 147 volumes by 2.2% on average."}, "notes": ["A learned potential took the relaxation's first steps, and DFT finished it. No distortion of lower symmetry was looked for, except any that an order of spins or orbitals brings, so the crystal may be unstable against one.", "The hull is built from a list of measured and predicted phases of these elements, in the same method. Most of those were relaxed by a learned potential and then loosely by DFT, which in a few left the potential's cell as it was.", "In our tests the cohesive energies of Th to Cm missed by up to 1 eV per atom.", "Without spin–orbit coupling, which lowers free atoms of Tl, Pb, Bi and Po, the cohesive energy is too high.", "The density takes Po's mass number as 209.", "A label such as Tl1 counts that element's sites, in the structure's order.", "Our list of phases has no other structure of this formula, so none was compared.", "Nearly all the compounds of Po from which the hull is built are copies of like elements' compounds, so a missing competing phase is likelier than usual.", "Few compounds of Pa have been made, so a missing competing phase is likelier than usual.", "Without spin–orbit coupling, the gap in r²SCAN+rVV10 of a compound of Pb, Bi or Po can be far wider than the real one, as it is in PbTe and Bi₂Te₃.", "With spin–orbit coupling a gap in r²SCAN+rVV10 is usually too narrow, so it needn't be nearer the real one than the gap without."], "caution": "Some of these results are doubtful; see the notes after them.", "values": {"formation_energy_eV_per_atom": -0.415, "energy_above_hull_meV_per_atom": 22, "cohesive_energy_eV_per_atom": 3.38, "band_gap_eV": 0.12, "gap_is_direct": false, "least_direct_gap_eV": 0.35, "density_g_per_cm3": 9.22, "volume_Å3_per_atom": 37.81, "magnetic_order": "none", "formation_energy_with_spin_orbit_eV_per_atom": -0.343, "band_gap_with_spin_orbit_eV": 0.0, "states_at_fermi_level_with_spin_orbit_per_eV_per_atom": null, "dimensions_of_bonding": 3, "is_polar": false, "nearest_neighbours_Å": {"Pa–Po": 3.02, "Tl–Po": 3.36}, "neighbours": {"Pa": "6 Po (2 at 3.02 and 4 at 3.16 Å) [octahedron, angles 86 to 94°]", "Tl1": "6 Po (4 at 3.59 and 2 at 3.67 Å) [octahedron, angles 80 to 100°]", "Tl2": "6 Po (2 at 3.36 and 4 at 3.38 Å) [octahedron, angles 81 to 99°]", "Po1": "2 Pa at 3.16 Å and 4 Tl (2 at 3.36 and 2 at 3.59 Å)", "Po2": "1 Pa at 3.02 Å and 5 Tl (4 at 3.38 and 1 at 3.67 Å)"}, "lowest_mixture_of_other_formulas": [{"formula": "PaTl2Po3", "space_group": "C2/m", "share_of_atoms": 0.5, "formation_energy_eV_per_atom": -0.508, "structure_is_by_analogy": true}, {"formula": "Tl5Po3", "space_group": "I4/mcm", "share_of_atoms": 0.333, "formation_energy_eV_per_atom": -0.255, "structure_is_by_analogy": true}, {"formula": "PaPo3", "space_group": "P2_1/m", "share_of_atoms": 0.167, "formation_energy_eV_per_atom": -0.59, "structure_is_by_analogy": true}], "energy_above_that_mixture_meV_per_atom": 22}, "structure": {"cell": {"a": 9.827, "b": 13.385, "c": 4.6}, "sites": [["Pa", "2a", 0, 0, 0], ["Tl", "2b", 0.5, 0, 0], ["Tl", "4f", 0.25, 0.25, 0.5], ["Po", "4h", 0.2198, 0, 0.5], ["Po", "4i", 0, 0.2255, 0]], "relaxed_in": "r²SCAN+rVV10", "before_relaxation": {"source": "a guess, made by putting other elements into another crystal's structure, with its cell estimated from like compounds, by learned potentials and a fit to DFT's volumes", "space_group": "Cmmm", "cell": {"a": 9.972, "b": 13.623, "c": 4.625}, "sites": [["Pa", "2a", 0, 0, 0], ["Tl", "2b", 0.5, 0, 0], ["Tl", "4f", 0.25, 0.25, 0.5], ["Po", "4h", 0.2151, 0, 0.5], ["Po", "4i", 0, 0.2207, 0]]}}, "notes_on_the_results": {"notes": ["The values with spin–orbit coupling rest on a further run, with no atom moved. All the others leave it out. With Pa to Cm we haven't tested the coupling's effect on the formation energy against measurement, and it can differ much between functionals and between programs. The states vary steeply with energy near the Fermi level, so their average can be far from the density at that level itself.", "With a gap as narrow as this crystal's, r²SCAN+rVV10 can put the wrong valley lowest, as it does in Ge.", "The formation energy is relative to tetragonal Pa, hcp Tl and simple cubic Po.", "The relaxed crystal is itself among the listed phases, one built by analogy with a form of Tl₃PaTe₄.", "Polonium and protactinium have no stable isotopes, so this crystal is radioactive.", "No lower state came from starting with parallel or opposed spins. The first, coarse run had moments, which died in the relaxation.", "The band gap is indirect, from the zone-boundary point k = (0, 1, 0) to the zone-boundary point k = (0, 1, 0.5). The least direct gap lies at the zone-boundary point k = (0, 1, 0). Here k is in the reciprocal axes of the conventional cell.", "With spin–orbit coupling it has no gap, as the valence and conduction bands overlap by at least 0.02 eV."]}, "run_times": {"relaxation_and_ground_state": ["The learned potential PET-MAD, first guess at the structure, which DFT may not use (8 atoms): 10 s on 4 vCPUs (AMD EPYC).", "r²SCAN+rVV10 single point, 11 runs: from 18 s (8 atoms, 48 k-points) to 4.3 min (16 atoms, 24 k-points, spin-polarised, light settings) on 4 vCPUs (Intel Xeon), summing to 14 min.", "r²SCAN+rVV10 single point (16 atoms, 24 k-points, spin-polarised, light settings): 1.7 min on 16 vCPUs (Intel Xeon).", "r²SCAN+rVV10 relaxation, 3 runs (8 atoms, 120 k-points): from 40 s (8 steps) to 7.5 min (spin-polarised, 20 steps) on 16 vCPUs, summing to 11 min.", "r²SCAN+rVV10 single point with band energies (8 atoms, 80 k-points, bands at 87 k-points): 18 s on 16 vCPUs (Intel Xeon).", "r²SCAN+rVV10 single point with band energies (8 atoms, 80 k-points, bands at 12 k-points): 30 s on 4 vCPUs (Intel Xeon).", "r²SCAN+rVV10+SOC single point with band energies (8 atoms, 48 k-points, bands at 13 k-points): 71 s on 16 vCPUs (Intel Xeon).", "r²SCAN+rVV10+SOC single point with density of states (8 atoms, 105 k-points, 840-point k-mesh for the density of states): 6.0 min on 16 vCPUs (Intel Xeon).", "Together these used 6.5 vCPU-hours."]}}